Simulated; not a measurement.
{"formula": "PtSc6Se3S2", "space_group": "C2/m", "property": "plasma frequency and Fermi velocity", "method": {"name": "r²SCAN", "program": "The DFT code and BoltzTraP2 26.3.1", "known_error": "In our tests on 28 metals, its plasma frequencies missed the measured ones by 13% in the median and were mostly too high, most of all in the magnets Fe and FeSn, at 1.7 and 2.6 times the measured."}, "notes": ["BoltzTraP2 interpolated the bands from 5538 irreducible k-points. The sums over the Fermi surface are at 300 K, without spin–orbit coupling. The plasma frequency is Drude's, unscreened. All electrons are taken to have one mean free path λ, which isn't calculated. Correlations that make electrons heavier are left out."], "structure": {"cell": {"a": 16.715, "b": 3.753, "c": 7.722, "beta": 103.52}, "sites": [["Pt", "2a", 0, 0, 0], ["Sc", "4i", 0.1637, 0, 0.0963], ["Sc", "4i", 0.1716, 0, 0.5718], ["Sc", "4i", 0.4969, 0, 0.7618], ["Se", "2c", 0, 0, 0.5], ["Se", "4i", 0.3309, 0, 0.169], ["S", "4i", 0.3316, 0, 0.6627]], "relaxed_in": "r²SCAN", "starting_structure": "a calculated one from the Alexandria database"}, "values": {"plasma_frequency_eV": 2.55, "rms_fermi_velocity_1e5_m_per_s": 3.08, "resistivity_times_mean_free_path_1e-16_ohm_m2": 25.2, "lowest_plasma_frequency_eV": 1.95, "highest_plasma_frequency_eV": 2.99, "resistivity_times_mean_free_path_along_best_axis_1e-16_ohm_m2": 19.5, "resistivity_times_mean_free_path_along_worst_axis_1e-16_ohm_m2": 40.0}, "ground_state": {"method": "r²SCAN", "program": "dft", "energy_above_hull_meV_per_atom": 57, "magnetic_order": "none"}, "notes_on_the_results": {"notes": ["The plasma frequency is 2.99 eV along b, 2.60 at 5° from the normal to the ab plane and 1.95 at 5° from a, with a root mean square of 2.55. On their own k-mesh, these sums have 0.51 states per eV and atom at the Fermi level.", "The resistivity times λ is 19.5 × 10⁻¹⁶ Ω m² along b, 23.4 at 5° from the normal to the ab plane and 40.0 at 5° from a, with a harmonic mean of 25.2."]}, "run_times": {"this_property": ["r²SCAN single point with band energies, 13 runs (12 atoms, 192 k-points): from 13 s (bands at 320 k-points) to 85 s (bands at 614 k-points) on 16 vCPUs, summing to 6.5 min.", "BoltzTraP2, band interpolation and Boltzmann transport, 4 runs (12 atoms): from 2 s (5 bands, 86 irreducible k-points) to 15 s (6 bands, 1,897 irreducible k-points) on 4 vCPUs (AMD EPYC), summing to 23 s.", "BoltzTraP2, band interpolation and Boltzmann transport (12 atoms, 6 bands, 5,538 irreducible k-points): 58 s on 32 vCPUs (AMD EPYC).", "Together these used 2.3 vCPU-hours."]}}